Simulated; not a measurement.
{"formula": "Ga3AlSb4", "space_group": "P-43m", "property": "point defect", "of": {"defect": "Sb vacancy"}, "method": {"name": "HSE06 supercell at one k-point, with the atoms held where r²SCAN+rVV10 left them after a search in PBEsol, and corrected for its size", "program": "VASP 6.6.1, with our DFT code for the band gap and the permittivities, and pydefect 0.10.1 for the correction", "known_error": "Seven anion vacancies' levels were 0.5 eV from measured ones on average."}, "notes": ["Charges from +3 to −3 were calculated, in a supercell of 48 atoms whose images lie 10.6 Å apart. There, at one mean-value k-point, away from Γ, VASP relaxed 20 defect structures with PBEsol, and then, with r²SCAN+rVV10, the best at each charge that the defect held. A relaxation stops, often at its first step in the second functional, once it is predicted to gain under 4 meV more in the first or 8 meV in the second, and that gain is counted. One that runs out of steps may have up to 50 meV left. The size correction (after Kumagai and Oba) uses a static permittivity of 14.8.", "Only the nearest neighbours are listed, so longer bonds may be left out.", "The remaining notes are on the crystal's structure and ground state.", "Without spin–orbit coupling, a narrow gap in r²SCAN+rVV10 of a compound of Sb, Te, Hg or Tl can be too wide as well as too narrow.", "With spin–orbit coupling a gap in r²SCAN+rVV10 is usually too narrow, so it needn't be nearer the real one than the gap without."], "caution": "Some of these results are doubtful; see the notes after them.", "structure": {"cell": {"a": 6.119}, "sites": [["Ga", "3c", 0, 0.5, 0.5], ["Al", "1a", 0, 0, 0], ["Sb", "4e", 0.2507, 0.2507, 0.2507]], "relaxed_in": "r²SCAN+rVV10", "starting_structure": "an ordered model of a disordered alloy, made by putting other elements into a structure from the Materials Project or the Crystallography Open Database and relaxing it with the learned potential PET-OMat"}, "values": {"host_band_gap_eV": 1.06, "stable_charges": [1, -1, -3], "transition_levels": [{"charges": "+1/-1", "above_valence_band_eV": 0.47, "below_conduction_band_eV": 0.6}, {"charges": "-1/-3", "above_valence_band_eV": 0.79, "below_conduction_band_eV": 0.28}]}, "ground_state": {"method": "r²SCAN+rVV10", "program": "our DFT code", "energy_above_hull_meV_per_atom": 2, "magnetic_order": "none"}, "notes_on_the_results": {"notes": ["VASP then ran HSE06 on six of the defect's structures and on the perfect cell, with the atoms held. Those are the states that were stable in r²SCAN or might become so, and the hybrid hasn't tested any other charge. The valence-band top is the perfect cell's highest level, moved by r²SCAN's step from its k-point to the true top, and the gap of 1.1 eV is HSE06's by our DFT code. These values leave out spin–orbit coupling, which narrows the ground state's gap by 0.22 eV.", "As the Fermi level rises through the gap, the defect's charge goes from +1 to −1, then −3. (+1/−1) lies 0.47 eV above the valence-band top and 0.60 eV below the conduction-band bottom. It takes more than one electron at once (negative U), and there the charge 0 lies 0.16 eV higher. (−1/−3) lies 0.79 eV above the valence-band top and 0.28 eV below the conduction-band bottom. It takes more than one electron at once (negative U), and there the charge −2 lies 0.19 eV higher.", "Counting from the valence-band top, the study from r²SCAN+rVV10's energies, in the same gap, has (+1/−1) at 0.27 eV; (−1/−3) at 0.60 eV.", "At a charge of +1, its 3 nearest Ga (at first 2.65 Å away) move by up to 0.5 Å outwards and 0.6 Å inwards, and its nearest Al (at first 2.66 Å away) moves about 0.55 Å inwards. At a charge of −1, its 3 nearest Ga (at first 2.65 Å away) move about 0.5 Å inwards, and its nearest Al (at first 2.66 Å away) moves about 0.55 Å inwards. At a charge of −3, one Al atom nearby moves 1.8 Å towards the site, and then has 3 Ga at 2.60 Å.", "That near the conduction-band bottom, and at so high a charge, (−1/−3) may not lie in the gap at all, given the error of the correction for the cell's size."]}, "run_times": {"this_property": ["Our DFT code, r²SCAN single point, 2 runs (8 atoms): 6 s (54 k-points) and 10 s (256 k-points) on 4 vCPUs (AMD EPYC).", "Our DFT code, r²SCAN single point with band energies, 3 runs (8 atoms, 5×5×5 k-mesh): from 6 s (bands at 4 k-points) to 12 s (bands at 36 k-points) on 4 vCPUs (AMD EPYC), summing to 27 s.", "Our DFT code, HSE06 single point with band energies (8 atoms, 5×5×5 k-mesh, bands at 2 k-points): 44 s on 16 vCPUs (AMD EPYC).", "Our DFT code, r²SCAN DFPT Γ-point phonons, permittivity and Born charges with their ground state (8 atoms, 256 k-points, 256-point k-mesh for the density and further k-points of its own for the field's response): 49 s on 16 vCPUs (AMD EPYC).", "pydefect, finite-size charge corrections, 28 runs: 2 to 3 s each on 4 vCPUs (AMD EPYC), summing to 57 s.", "Its runs, timed or not, include those on the perfect crystal, and the semilocal search for the defect's structures."]}}